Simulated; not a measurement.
{"property": "hyperfine couplings of a paramagnetic defect, as ESR and ENDOR would see them", "host": "β-Si₃N₄", "formula": "Si3N4", "defect": "Re on a site of Si", "symbol": "Re_Si", "charge": 2, "spin_S": "1/2", "method": "Every coupling is calculated by DFT, and not measured, in the plane-wave PAW program VASP 6.6.1 (a patched build), with the tensors as in Szász, Hornos, Marsman and Gali (Phys. Rev. B 88, 075202). Each is under its method's name: the screened hybrid HSE06; DD-PBE0, an unscreened hybrid with a share of 1/ε∞ = 0.248 of exact exchange (with ε∞ from r²SCAN in our DFT code); the meta-GGA r²SCAN; or the GGA PBEsol. With less exact exchange a trapped carrier tends to spread further. The cell has 168 sites, on r²SCAN's lattice from our DFT code, with the Γ point alone, a cutoff of 400 eV and the PAW files N, Re_pv and Si_GW. The starting structure and the spin came from an earlier search over sites, shapes and spins, in r²SCAN and HSE06 in our DFT code. HSE06 relaxed it at that spin, aiming at forces under 0.05 eV/Å. Each method was then made self-consistent at that one structure and spin, from HSE06's orbitals. The contact term includes VASP's perturbative term for the core's polarisation at N and Re, which VASP finds with a GGA's potential in every method. It leaves out the frozen core's polarisation at Si. No quadrupole coupling is given for Re, as the field gradient there depends too much on the PAW file or on spin–orbit coupling. The calculation is scalar-relativistic, with no spin–orbit coupling, and so has no g shift and no orbital term. It has no vibrations either. Nuclear spins, moments and abundances are from EasySpin's table, after Stone (IAEA INDC(NDS)-0658 and 0650).", "lab_check": "For transition-metal guests' own nuclei, the method missed its check against 28 measured couplings: HSE06's median error in a coupling's size was 39%, with 8 within 30%. DD-PBE0's was 39%, r²SCAN's 51% and PBEsol's 48%. Even the 16 d³ and d⁵ ions of V to Fe, which have little orbital moment, were all too small in size in HSE06, by 30 to 57%. The 5 d⁷ and d⁸ ions of Co, Ni and Cu, whose orbital term is left out, were all too large, by 15 to 216%. For nuclei other than transition-metal guests' own, the method passed its check against 73 measured couplings of 45 centres: HSE06's median error in a coupling's size was 7%, with 65 within 30%. DD-PBE0's was 7%, r²SCAN's 10% and PBEsol's 19%. HSE06's median error in 16 measured quadrupole couplings' sizes was 8%, and 58 of 71 centres had the point group of their source's model. Signs weren't checked, and many of the measured values were read from abstracts or from others' tables. Another 8 measured centres have no finished calculation.", "known_error": "In tests in HSE06 on a few centres, the largest coupling of the atom with the most spin changed by up to 7% in a cell twice as large (5 centres, in SiC, AlN, Si₃N₄ and HfO₂), by up to 3% with a higher cutoff and finer grids (9 centres), and by under 1% when relaxed further (10). In the first two of those tests, weaker couplings changed by up to 11% and 6%. All of those were at the Γ point. For five more centres in smaller cells of InGaZnO₄, In₂O₃ and ZnO, three of them at a mean-value point, the higher cutoff and finer grids changed none by over 4%. In narrower gaps the spin reaches further, and the errors are larger: for Se⁺ in Si, in PBEsol, 512 sites on a mesh changed the nearest Si's coupling by about 20%, and a weaker one by over a factor of two. Each PAW file was tested on a few small radicals or free ions, against all-electron X2C in PySCF in the same functional, with the coupling's operator by our own code. Each isotope below has VASP's error in a for the worst test with s-like spin, and for the worst with pure p or d spin, whose a comes from polarisation alone, where there was such a test. Those errors are percentages of the all-electron HSE06 value, and a positive one lies on the side away from zero. With p or d spin, much of r²SCAN's and PBEsol's difference from HSE06 in a is this error in the core's treatment, so b and the atoms' spins compare the functionals more fairly. The field gradients weren't tested in that way. Quadrupole couplings of B, Zn, Ga, Ge and In may be somewhat off. Searching 47 defects again, with three times the random moves, found a state that was over 0.1 eV lower at 5 of their 154 stable charges (3%), all in oxides.", "definitions": "Couplings are for H = S·A·I, with the state's whole spin S, and include the sign of the isotope's magnetic moment. The isotropic part a is the contact term. The axial part b is half of the dipolar principal value of largest size, so an axial tensor has a + 2b along its axis and a − b across it. At g = 2, 28.0 MHz splits a line by 1 mT. Vzz is the electric field gradient's principal value of largest size, and η is |Vxx − Vyy|/|Vzz|. In the methods other than HSE06, b and Vzz are from the principal values whose axes lie nearest to HSE06's. An atom's spin is the net spin, in electrons, of all the space that is nearer to it than to any other atom, so a vacancy's is shared among its neighbours. The parts by angular momentum are those within its PAW sphere, which misses much of a diffuse orbital and can take in some of a neighbour's. Places are in Å from the defect's middle. They and the axes are in the Cartesian frame of the primitive cell below. A small v is a vacancy.", "notes": ["Spin lies in the d shell of Re. Except in high-spin d⁵ and octahedral d³, the missing orbital term can change its couplings by up to a factor of three, or even their sign.", "No a is given for Re. ", "Re's b may be too large, through its PAW file."], "structure_in_HSE06": {"in_words": "One Re lies on a 4-fold site of Si, with 4 N at 1.84 to 1.87 Å.", "atoms_as_element_x_y_z_spin": ["Re 0.00 0.00 0.00 0.66", "N -0.08 0.91 -1.59 0.02", "N -0.08 0.91 1.59 0.02", "N 1.41 -1.20 0.00 0.02", "N -1.51 -1.10 0.00 0.17"]}, "spin_on_all_atoms_by_element": {"HSE06": {"N": 0.27, "Re": 0.66, "Si": 0.07}, "DD-PBE0": {"N": 0.27, "Re": 0.66, "Si": 0.07}, "r²SCAN": {"N": 0.28, "Re": 0.64, "Si": 0.07}, "PBEsol": {"N": 0.33, "Re": 0.59, "Si": 0.08}}, "isotopes": {"¹⁸⁷Re": {"I": "5/2", "γ/2π_MHz/T": 9.817, "Q_barn": 2.07, "natural_abundance_percent": 62.6, "tests_on_radicals": {"with pure d spin": {"all_electron_a_in_HSE06_MHz": -1908, "VASP's_error_percent": {"HSE06": -3, "r²SCAN": 2, "PBEsol": 18}}}}, "²⁹Si": {"I": "1/2", "γ/2π_MHz/T": -8.465, "natural_abundance_percent": 4.6832, "tests_on_radicals": {"with s-like spin": {"all_electron_a_in_HSE06_MHz": -416, "VASP's_error_percent": {"HSE06": 1, "r²SCAN": -5, "PBEsol": 2}}, "with pure p spin": {"all_electron_a_in_HSE06_MHz": -145, "VASP's_error_percent": {"HSE06": 3, "r²SCAN": -15, "PBEsol": 8}}, "VASP's_error_in_b_in_HSE06_percent": -1}}, "¹⁴N": {"I": "1", "γ/2π_MHz/T": 3.078, "Q_barn": 0.02044, "natural_abundance_percent": 99.632, "tests_on_radicals": {"with s-like spin": {"all_electron_a_in_HSE06_MHz": 127, "VASP's_error_percent": {"HSE06": 2, "r²SCAN": 13, "PBEsol": 5}}, "with pure p spin": {"all_electron_a_in_HSE06_MHz": 26.2, "VASP's_error_percent": {"HSE06": 6, "r²SCAN": 67, "PBEsol": 22}}, "VASP's_error_in_b_in_HSE06_percent": 3}}}, "about_the_shells": "No symmetry was imposed on the runs. The approximate point group has those of the crystal's operations that keep the nearby atoms within 0.07 Å (0.2 Å in a flexible network, if its bonds match), and the main spins and their couplings within 15%, in HSE06 or on a mesh if one was run. Spins and tensors are averaged over it, since the supercell and its k-point often have less symmetry than the defect. Where they split like nuclei by more than that, the group found is too low. A shell is the nuclei of one element that lie about as far from the defect's middle and whose principal values match within about 5% of the largest, by symmetry or by chance. Its values are their mean, and its place, neighbours and axis are those of one of them. Only the defect's own atoms, those with the most spin and the most strongly coupled are given, and none that lies nearly as close to the defect's image in the next cell. The values are for one frozen structure, whose spin can be gathered on fewer atoms than ESR finds. A real centre that hops or tunnels between like distortions shows their average, and one on another of the host's sites may differ.", "approximate_point_group": "Cs", "shells": [{"nucleus": "¹⁸⁷Re", "count": 1, "role": "the defect's own and the one with the most spin in HSE06", "place_Å": "0.00 0.00 0.00", "neighbours": "4 N at 1.84 to 1.87 Å", "spin_on_each_atom": {"HSE06": 0.662, "DD-PBE0": 0.662, "r²SCAN": 0.643, "PBEsol": 0.589}, "spin_in_its_sphere_in_HSE06": {"s": 0.008, "p": 0.004, "d": 0.674}, "axial_b_MHz": {"HSE06": 196, "DD-PBE0": 196, "r²SCAN": 172, "PBEsol": 194}, "axis_of_b_in_HSE06": "-0.02 1.00 0.00"}, {"nucleus": "²⁹Si", "count": 1, "place_Å": "3.01 -0.45 0.00", "from_the_nearest_atom_with_the_most_spin_Å": 3.05, "neighbours": "4 N at 1.71 to 1.77 Å", "spin_on_each_atom": {"HSE06": 0.012, "DD-PBE0": 0.012, "r²SCAN": 0.013, "PBEsol": 0.013}, "spin_in_its_sphere_in_HSE06": {"s": 0.004, "p": 0.007, "d": 0.002}, "isotropic_a_MHz": {"HSE06": -35.2, "DD-PBE0": -35.4, "r²SCAN": -38.9, "PBEsol": -39.7}, "axial_b_MHz": {"HSE06": -2.81, "DD-PBE0": -2.82, "r²SCAN": -2.89, "PBEsol": -2.82}, "principal_values_in_HSE06_MHz": [-40.8, -32.6, -32.2], "axis_of_b_in_HSE06": "0.93 0.37 0.00"}, {"nucleus": "²⁹Si", "count": 2, "place_Å": "-0.28 2.70 1.49", "from_the_nearest_atom_with_the_most_spin_Å": 3.09, "neighbours": "4 N at 1.70 to 1.80 Å", "spin_on_each_atom": {"HSE06": 0.009, "DD-PBE0": 0.009, "r²SCAN": 0.01, "PBEsol": 0.011}, "spin_in_its_sphere_in_HSE06": {"s": 0.003, "p": 0.004, "d": 0.002}, "isotropic_a_MHz": {"HSE06": -24.1, "DD-PBE0": -24.2, "r²SCAN": -26.9, "PBEsol": -27.7}, "axial_b_MHz": {"HSE06": -1.86, "DD-PBE0": -1.86, "r²SCAN": -1.86, "PBEsol": -1.87}, "principal_values_in_HSE06_MHz": [-27.8, -22.3, -22.1], "axis_of_b_in_HSE06": "0.00 1.00 0.04"}, {"nucleus": "²⁹Si", "count": 2, "place_Å": "-0.05 -0.14 -3.03", "from_the_nearest_atom_with_the_most_spin_Å": 3.03, "neighbours": "4 N at 1.70 to 1.78 Å", "spin_on_each_atom": {"HSE06": 0.01, "DD-PBE0": 0.01, "r²SCAN": 0.011, "PBEsol": 0.011}, "spin_in_its_sphere_in_HSE06": {"s": 0.003, "p": 0.007, "d": 0.001}, "isotropic_a_MHz": {"HSE06": -22.6, "DD-PBE0": -22.8, "r²SCAN": -26.1, "PBEsol": -26.2}, "axial_b_MHz": {"HSE06": -2.5, "DD-PBE0": -2.51, "r²SCAN": -2.62, "PBEsol": -2.68}, "principal_values_in_HSE06_MHz": [-27.6, -20.3, -20.0], "axis_of_b_in_HSE06": "-0.01 0.53 0.85"}, {"nucleus": "¹⁴N", "count": 1, "place_Å": "-1.51 -1.10 0.00", "from_the_nearest_atom_with_the_most_spin_Å": 1.87, "neighbours": "2 Si at 1.79 Å and 1 Re at 1.87 Å", "spin_on_each_atom": {"HSE06": 0.165, "DD-PBE0": 0.165, "r²SCAN": 0.162, "PBEsol": 0.159}, "spin_in_its_sphere_in_HSE06": {"s": 0.004, "p": 0.108}, "isotropic_a_MHz": {"HSE06": 4.87, "DD-PBE0": 4.76, "r²SCAN": 9.14, "PBEsol": 2.05}, "core's_part_of_a_in_HSE06_MHz": -8.82, "axial_b_MHz": {"HSE06": 9.25, "DD-PBE0": 9.23, "r²SCAN": 8.89, "PBEsol": 8.18}, "principal_values_in_HSE06_MHz": [23.4, -4.47, -4.29], "axis_of_b_in_HSE06": "-0.59 0.81 0.00", "quadrupole_coupling_eQVzz/h_MHz": {"HSE06": -1.56, "DD-PBE0": -1.57, "r²SCAN": -1.56, "PBEsol": -1.38}, "η_in_HSE06": 0.2}, {"nucleus": "²⁹Si", "count": 1, "place_Å": "1.13 -2.97 0.00", "from_the_nearest_atom_with_the_most_spin_Å": 3.17, "neighbours": "4 N at 1.71 to 1.79 Å", "spin_on_each_atom": {"HSE06": 0.007, "DD-PBE0": 0.007, "r²SCAN": 0.007, "PBEsol": 0.008}, "spin_in_its_sphere_in_HSE06": {"s": 0.002, "p": 0.005, "d": 0.001}, "isotropic_a_MHz": {"HSE06": -14.5, "DD-PBE0": -14.6, "r²SCAN": -17.5, "PBEsol": -17.8}, "axial_b_MHz": {"HSE06": -1.99, "DD-PBE0": -2.0, "r²SCAN": -2.04, "PBEsol": -2.04}, "principal_values_in_HSE06_MHz": [-18.5, -12.7, -12.3], "axis_of_b_in_HSE06": "0.03 1.00 0.00"}, {"nucleus": "¹⁴N", "count": 2, "place_Å": "-0.08 0.91 1.59", "from_the_nearest_atom_with_the_most_spin_Å": 1.84, "neighbours": "2 Si at 1.78 to 1.80 Å and 1 Re at 1.84 Å", "spin_on_each_atom": {"HSE06": 0.018, "DD-PBE0": 0.018, "r²SCAN": 0.023, "PBEsol": 0.031}, "spin_in_its_sphere_in_HSE06": {"s": -0.002, "p": -0.006}, "isotropic_a_MHz": {"HSE06": -4.12, "DD-PBE0": -4.1, "r²SCAN": -2.38, "PBEsol": -2.95}, "core's_part_of_a_in_HSE06_MHz": 0.28, "axial_b_MHz": {"HSE06": 1.98, "DD-PBE0": 1.97, "r²SCAN": 1.88, "PBEsol": 1.71}, "principal_values_in_HSE06_MHz": [-7.52, -4.69, -0.16], "axis_of_b_in_HSE06": "0.04 0.95 -0.32", "quadrupole_coupling_eQVzz/h_MHz": {"HSE06": 0.71, "DD-PBE0": 0.7, "r²SCAN": 0.7, "PBEsol": 0.6}, "η_in_HSE06": 0.65}, {"nucleus": "¹⁴N", "count": 1, "place_Å": "1.41 -1.20 0.00", "from_the_nearest_atom_with_the_most_spin_Å": 1.85, "neighbours": "2 Si at 1.77 to 1.79 Å and 1 Re at 1.85 Å", "spin_on_each_atom": {"HSE06": 0.021, "DD-PBE0": 0.022, "r²SCAN": 0.024, "PBEsol": 0.034}, "spin_in_its_sphere_in_HSE06": {"s": -0.001, "p": -0.002}, "isotropic_a_MHz": {"HSE06": -4.24, "DD-PBE0": -4.24, "r²SCAN": -2.41, "PBEsol": -3.02}, "core's_part_of_a_in_HSE06_MHz": -0.04, "axial_b_MHz": {"HSE06": 2.26, "DD-PBE0": 2.25, "r²SCAN": 2.27, "PBEsol": 2.09}, "principal_values_in_HSE06_MHz": [-7.49, -5.52, 0.28], "axis_of_b_in_HSE06": "0.83 0.56 0.00", "quadrupole_coupling_eQVzz/h_MHz": {"HSE06": 0.83, "DD-PBE0": 0.83, "r²SCAN": 0.83, "PBEsol": 0.68}, "η_in_HSE06": 0.2}], "agreement_between_methods": {"about": "Each is against HSE06. The overlap is 1 − Σ|s − s′|/Σ(|s| + |s′|) over all atoms, and is 1 where their spins are the same. The counts and the mean are over the shells above that have a principal value of 5 MHz or more in HSE06, and the mean is of the changes' sizes, in the principal value whose axis lies nearest to that of HSE06's largest. DD-PBE0 has nearly HSE06's share of exact exchange in this host, so their agreement is little test.", "DD-PBE0": {"overlap_of_the_atoms'_spins": 1.0, "shells_with_the_same_sign_of_a": "7 of 7", "same_strongest_shell": true, "mean_change_in_the_largest_principal_value_percent": 1}, "r²SCAN": {"overlap_of_the_atoms'_spins": 0.97, "shells_with_the_same_sign_of_a": "7 of 7", "same_strongest_shell": true, "mean_change_in_the_largest_principal_value_percent": 16}, "PBEsol": {"overlap_of_the_atoms'_spins": 0.92, "shells_with_the_same_sign_of_a": "7 of 7", "same_strongest_shell": true, "mean_change_in_the_largest_principal_value_percent": 18}}, "host_crystal": {"space_group": "P6_3/m", "primitive_cell_Å": ["0.0000 0.0000 -2.9061", "3.8027 -6.5865 0.0000", "-7.6055 0.0000 0.0000"], "supercell_matrix": [[0, 2, 1], [0, 1, -1], [-4, -1, 0]], "nearest_image_Å": 13.2}, "run_times": ["a rough start in PBEsol or PBEsol+U, an HSE06 relaxation, and the couplings in HSE06 and then in the three other methods, in VASP (168 atoms): 22,695 s on 16 vCPUs (Intel Xeon)."]}